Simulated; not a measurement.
{"formula": "YbBr2", "space_group": "Pnnm", "property": "band gap under pressure", "method": {"name": "r²SCAN+rVV10, from cells of slightly less and more volume with the shape and atoms relaxed, at 0 K", "program": "dft", "known_error": "In our tests of r²SCAN on nine mostly stiff crystals without moments, the gap's dE/d ln V was on average 1.0 eV from the measured one and its dE/dP 7 meV per GPa, though a soft crystal's error per GPa can be many times that."}, "notes": ["The remaining notes are on the crystal's structure and ground state.", "r²SCAN binds trivalent Yb too weakly, by about 0.6 eV for each Yb atom beyond its usual error, and divalent YbCl₂ by 0.4, in our tests against measurement.", "r²SCAN puts ytterbium's filled 4f states too high, so the real gap may be much wider than r²SCAN's.", "With spin–orbit coupling a gap in r²SCAN+rVV10 is usually too narrow, so it needn't be nearer the real one than the gap without."], "caution": "Some of these results are doubtful; see the notes after them.", "structure": {"cell": {"a": 6.481, "b": 6.925, "c": 4.243}, "sites": [["Yb", "2a", 0, 0, 0], ["Br", "4g", 0.2519, 0.3437, 0]], "relaxed_in": "r²SCAN+rVV10", "starting_structure": "a calculated one from the Materials Project"}, "values": {"gap_slope_with_pressure_meV_per_GPa": null, "gap_slope_with_log_volume_eV": null, "least_direct_gap_slope_with_log_volume_eV": null, "hydrostatic_bulk_modulus_GPa": 26.9}, "ground_state": {"method": "r²SCAN+rVV10", "program": "dft", "energy_above_hull_meV_per_atom": 16, "band_gap_eV": 0.98, "band_gap_with_spin_orbit_eV": 0.44, "magnetic_order": "none"}, "notes_on_the_results": {"notes": ["With 2% less and more volume (steps of 0.02 in ln V), and the shape and atoms relaxed, the pressure changes by +0.57 and −0.51 GPa, which is a bulk modulus of 26.9 GPa. Each 1% of volume changes a by 0.42%, b by 0.20% and c by 0.38%.", "The r²SCAN+rVV10 gap changes by −22 meV when squeezed and by −51 meV when stretched. Those make no single slope. The squeezed side alone gives a dE/d ln V of 1.08 eV and the stretched side −2.56, and neither counts as a result.", "The least direct gap changes by −22 meV when squeezed and by −51 meV when stretched. Those make no single slope. The squeezed side alone gives a dE/d ln V of 1.08 eV and the stretched side −2.56, and neither counts as a result.", "Spin–orbit coupling more than halves the gap in r²SCAN+rVV10, so these values, which leave it out, may be far off.", "The remaining notes are on the crystal's structure and ground state.", "The crystal lies 16 meV per atom above another structure of this formula, one built by analogy with a form of YbI₂, in space group P-3m1."]}, "run_times": {"this_property": ["r²SCAN+rVV10 relaxation in a fixed cell, 8 runs (6 atoms, 192 k-points): from 7 s (2 steps) to 15 s (3 steps) on 16 vCPUs, summing to 71 s.", "r²SCAN+rVV10 single point with band energies, 3 runs (6 atoms, 128 k-points, bands at 54 k-points): 9 to 10 s each on 4 vCPUs (AMD EPYC), summing to 28 s.", "Together these used 21 vCPU-minutes."]}}